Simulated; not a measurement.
{"series": "Si on the C site of 4H-SiC in a stack of SiO₂ on 4H-SiC(1-100), by its depth at interface 2, 4H-SiC(1-100) under SiO₂", "what_changes": "its depth, and with it the local bonds and strain, and the potential of any built-in field, which in a glass is an accident of this small cell", "about": "These values are gathered from the members' own records, and the series may have further members that aren't given here. A pair of members is compared in the methods that have both. The methods disagree on it if two put it in opposite orders, each by more than any stated margin, and it's otherwise too close to tell if one is within that margin. Signs are counted likewise. A percentage is null where the mean size is within the margin. Agreement between methods doesn't show that they're right.", "quantities": [{"quantity": "the level +2/+1, in eV over the valence edge of 4H-SiC", "methods_and_checks": ["Plane-wave PAW DFT, with waves that fade out about a cutoff of 510 eV and end at 561, the one k-point (¼, ¼, ¼) and 0.01 eV of Gaussian smearing. The meta-GGA r²SCAN and the screened hybrid HSE06 each relaxed all the atoms, at a fixed lattice. Each cell is a periodic stack of 200 to 350 atoms or so, and a charge's images are corrected for in a model of layered dielectrics. Each charge has the lowest form that a search found near that site with the charge kept at the defect. Where a level lies outside the stack's gap, one of its charges is only metastable, and may lie several eV over a form that gives its carrier to the bands. A layer's band edges are calculated apart, in the same functional on a k-mesh, and lined up by the potential at its inner atoms. They are the bulk material's, and lack a thin layer's confinement, though a monolayer's are those of the lone sheet. A crystal's have r²SCAN's shift from spin–orbit coupling, which nothing else has, and a glass's lie in the tails of its bands. Against 10 measured levels of dangling bonds at Si and SiC under SiO₂, HSE06 was 0.58 eV off on average (28% of the gap). That failed our check, as it did no better between like cases than predicting no change. On Si its +1/0 levels were on average 0.31 eV too low (28%), and its 0/−1 levels 0.13 eV too high (12%). On SiC those of a C adatom over a second-layer C, which may not be the measured centre, were 2.01 eV too high (62%). On the hollow site, which was tried afterwards, its +1/0 level was 0.43 eV too low (13%), and its 0/−1 level 0.92 eV too high (28%). Against 46 measured levels of main-group defects in bulk crystals, placed in the middle of such stacks' channels, HSE06 gave a value for 43, and was 0.13 eV off on average (7% of the gap). That missed our marks, but beat predicting no change between like cases. Against 24 measured levels of transition metals placed likewise, HSE06 was 0.18 eV off on average (13% of the gap). That passed our check. Against 9 measured levels in insulators, which are less surely assigned, HSE06 gave a value for 7, and was 0.54 eV off on average (8% of the insulator's calculated gap), mostly too low. That missed our marks, but beat predicting no change between like cases. Against 36 measured valence offsets at insulators, HSE06 was 0.73 eV off on average (36% of their size), mostly too low. That missed our marks, but beat predicting no change between like cases. HSE06's isotropic hyperfine couplings were a median of 22% from 9 measured ones. That missed our marks, but beat predicting no change between like cases."], "members": [{"member": "0.2 Å into the amorphous SiO₂ from interface 2, 4H-SiC(1-100) under SiO₂ (at C6, which was bonded to three Si and one O)", "note": "In charge +2 the atoms ended in different forms in HSE06 and r²SCAN, so part of their difference is one of structure.", "HSE06": 0.11, "HISS": 0.32, "TASK": -0.43, "r²SCAN": -0.25}, {"member": "1.0 Å into the 4H-SiC from interface 2, 4H-SiC(1-100) under SiO₂ (at C24, which was bonded to four Si)", "note": "In HSE06's charge +2 the defect's rebonding has left Si26 short of a bond, about 5 Å away and 2.2 Å into the 4H-SiC from interface 2, 4H-SiC(1-100) under SiO₂. A carrier on such an atom counts as staying at the defect, but the place given and the model of the images don't follow it there. ", "HSE06": -0.02, "HISS": 0.22, "TASK": -0.43, "r²SCAN": -0.47}, {"member": "2.1 Å into the 4H-SiC from interface 2, 4H-SiC(1-100) under SiO₂ (at C31, which was bonded to four Si)", "note": "In HSE06 these two charges are never the lowest together. In HSE06 these atoms have left their sites in the clean stack, by up to 3.1 Å: in charge +4, Si266; in charge +3 and +2, Si266 and O224. The energies and levels of such a charge include that rearrangement.", "HSE06": 1.2, "HISS": 1.41, "TASK": 0.27, "r²SCAN": 0.68}, {"member": "5.6 Å into the 4H-SiC from interface 2, 4H-SiC(1-100) under SiO₂ (at C71, which was bonded to four Si)", "HSE06": -0.2, "HISS": -0.14, "TASK": -0.35, "r²SCAN": -0.25}], "agreement": {"margin": 0.05, "HISS against HSE06": {"on_each_member's_sign": {"agree": 3, "disagree": 0, "too_close_to_tell": 1}, "on_each_pair's_order": {"agree": 6, "disagree": 0}, "mean_difference": 0.18, "mean_absolute_difference_as_percent_of_the_mean_size": 47.1, "mean_absolute_difference_in_changes_between_members_as_percent_of_their_mean_size": 12.5}, "TASK against HSE06": {"on_each_member's_sign": {"agree": 2, "disagree": 1, "too_close_to_tell": 1}, "on_each_pair's_order": {"agree": 3, "disagree": 2, "too_close_to_tell": 1}, "mean_difference": -0.507, "mean_absolute_difference_as_percent_of_the_mean_size": 132.7, "mean_absolute_difference_in_changes_between_members_as_percent_of_their_mean_size": 57.0}, "r²SCAN against HSE06": {"on_each_member's_sign": {"agree": 2, "disagree": 1, "too_close_to_tell": 1}, "on_each_pair's_order": {"agree": 4, "disagree": 1, "too_close_to_tell": 1}, "mean_difference": -0.345, "mean_absolute_difference_as_percent_of_the_mean_size": 90.2, "mean_absolute_difference_in_changes_between_members_as_percent_of_their_mean_size": 34.6}}}, {"quantity": "the level +1/0, in eV over the valence edge of 4H-SiC", "methods_and_checks": ["Plane-wave PAW DFT, with waves that fade out about a cutoff of 510 eV and end at 561, the one k-point (¼, ¼, ¼) and 0.01 eV of Gaussian smearing. The meta-GGA r²SCAN and the screened hybrid HSE06 each relaxed all the atoms, at a fixed lattice. Each cell is a periodic stack of 200 to 350 atoms or so, and a charge's images are corrected for in a model of layered dielectrics. Each charge has the lowest form that a search found near that site with the charge kept at the defect. Where a level lies outside the stack's gap, one of its charges is only metastable, and may lie several eV over a form that gives its carrier to the bands. A layer's band edges are calculated apart, in the same functional on a k-mesh, and lined up by the potential at its inner atoms. They are the bulk material's, and lack a thin layer's confinement, though a monolayer's are those of the lone sheet. A crystal's have r²SCAN's shift from spin–orbit coupling, which nothing else has, and a glass's lie in the tails of its bands. Against 10 measured levels of dangling bonds at Si and SiC under SiO₂, HSE06 was 0.58 eV off on average (28% of the gap). That failed our check, as it did no better between like cases than predicting no change. On Si its +1/0 levels were on average 0.31 eV too low (28%), and its 0/−1 levels 0.13 eV too high (12%). On SiC those of a C adatom over a second-layer C, which may not be the measured centre, were 2.01 eV too high (62%). On the hollow site, which was tried afterwards, its +1/0 level was 0.43 eV too low (13%), and its 0/−1 level 0.92 eV too high (28%). Against 46 measured levels of main-group defects in bulk crystals, placed in the middle of such stacks' channels, HSE06 gave a value for 43, and was 0.13 eV off on average (7% of the gap). That missed our marks, but beat predicting no change between like cases. Against 24 measured levels of transition metals placed likewise, HSE06 was 0.18 eV off on average (13% of the gap). That passed our check. Against 9 measured levels in insulators, which are less surely assigned, HSE06 gave a value for 7, and was 0.54 eV off on average (8% of the insulator's calculated gap), mostly too low. That missed our marks, but beat predicting no change between like cases. Against 36 measured valence offsets at insulators, HSE06 was 0.73 eV off on average (36% of their size), mostly too low. That missed our marks, but beat predicting no change between like cases. HSE06's isotropic hyperfine couplings were a median of 22% from 9 measured ones. That missed our marks, but beat predicting no change between like cases."], "members": [{"member": "0.2 Å into the amorphous SiO₂ from interface 2, 4H-SiC(1-100) under SiO₂ (at C6, which was bonded to three Si and one O)", "note": "In charge +2 the atoms ended in different forms in HSE06 and r²SCAN, so part of their difference is one of structure.", "HSE06": 0.59, "HISS": 0.76, "TASK": 0.37, "r²SCAN": 0.33}, {"member": "1.0 Å into the 4H-SiC from interface 2, 4H-SiC(1-100) under SiO₂ (at C24, which was bonded to four Si)", "note": "In HSE06's charge +2 the defect's rebonding has left Si26 short of a bond, about 5 Å away and 2.2 Å into the 4H-SiC from interface 2, 4H-SiC(1-100) under SiO₂. A carrier on such an atom counts as staying at the defect, but the place given and the model of the images don't follow it there. ", "HSE06": 0.44, "HISS": 0.61, "TASK": 0.2, "r²SCAN": 0.19}, {"member": "2.1 Å into the 4H-SiC from interface 2, 4H-SiC(1-100) under SiO₂ (at C31, which was bonded to four Si)", "note": "In HSE06 these two charges are never the lowest together. In HSE06 these atoms have left their sites in the clean stack, by up to 3.1 Å: in charge +4, Si266; in charge +3 and +2, Si266 and O224. The energies and levels of such a charge include that rearrangement.", "HSE06": 0.35, "HISS": 0.54, "TASK": 0.08, "r²SCAN": 0.09}, {"member": "5.6 Å into the 4H-SiC from interface 2, 4H-SiC(1-100) under SiO₂ (at C71, which was bonded to four Si)", "HSE06": 0.34, "HISS": 0.5, "TASK": 0.13, "r²SCAN": 0.12}], "agreement": {"margin": 0.05, "HISS against HSE06": {"on_each_member's_sign": {"agree": 4, "disagree": 0}, "on_each_pair's_order": {"agree": 5, "disagree": 0, "too_close_to_tell": 1}, "mean_difference": 0.173, "mean_absolute_difference_as_percent_of_the_mean_size": 40.1, "mean_absolute_difference_in_changes_between_members_as_percent_of_their_mean_size": 10.7}, "TASK against HSE06": {"on_each_member's_sign": {"agree": 4, "disagree": 0}, "on_each_pair's_order": {"agree": 5, "disagree": 0, "too_close_to_tell": 1}, "mean_difference": -0.235, "mean_absolute_difference_as_percent_of_the_mean_size": 54.7, "mean_absolute_difference_in_changes_between_members_as_percent_of_their_mean_size": 23.8}, "r²SCAN against HSE06": {"on_each_member's_sign": {"agree": 4, "disagree": 0}, "on_each_pair's_order": {"agree": 5, "disagree": 0, "too_close_to_tell": 1}, "mean_difference": -0.247, "mean_absolute_difference_as_percent_of_the_mean_size": 57.6, "mean_absolute_difference_in_changes_between_members_as_percent_of_their_mean_size": 15.5}}}, {"quantity": "the formation energy of charge +2, in eV, with atoms exchanged with their elements and the Fermi level at the valence edge of 4H-SiC", "methods_and_checks": ["Plane-wave PAW DFT, with waves that fade out about a cutoff of 510 eV and end at 561, the one k-point (¼, ¼, ¼) and 0.01 eV of Gaussian smearing. The meta-GGA r²SCAN and the screened hybrid HSE06 each relaxed all the atoms, at a fixed lattice. Each cell is a periodic stack of 200 to 350 atoms or so, and a charge's images are corrected for in a model of layered dielectrics. Each charge has the lowest form that a search found near that site with the charge kept at the defect. Where a level lies outside the stack's gap, one of its charges is only metastable, and may lie several eV over a form that gives its carrier to the bands. A layer's band edges are calculated apart, in the same functional on a k-mesh, and lined up by the potential at its inner atoms. They are the bulk material's, and lack a thin layer's confinement, though a monolayer's are those of the lone sheet. A crystal's have r²SCAN's shift from spin–orbit coupling, which nothing else has, and a glass's lie in the tails of its bands. Against 10 measured levels of dangling bonds at Si and SiC under SiO₂, HSE06 was 0.58 eV off on average (28% of the gap). That failed our check, as it did no better between like cases than predicting no change. On Si its +1/0 levels were on average 0.31 eV too low (28%), and its 0/−1 levels 0.13 eV too high (12%). On SiC those of a C adatom over a second-layer C, which may not be the measured centre, were 2.01 eV too high (62%). On the hollow site, which was tried afterwards, its +1/0 level was 0.43 eV too low (13%), and its 0/−1 level 0.92 eV too high (28%). Against 46 measured levels of main-group defects in bulk crystals, placed in the middle of such stacks' channels, HSE06 gave a value for 43, and was 0.13 eV off on average (7% of the gap). That missed our marks, but beat predicting no change between like cases. Against 24 measured levels of transition metals placed likewise, HSE06 was 0.18 eV off on average (13% of the gap). That passed our check. Against 9 measured levels in insulators, which are less surely assigned, HSE06 gave a value for 7, and was 0.54 eV off on average (8% of the insulator's calculated gap), mostly too low. That missed our marks, but beat predicting no change between like cases. Against 36 measured valence offsets at insulators, HSE06 was 0.73 eV off on average (36% of their size), mostly too low. That missed our marks, but beat predicting no change between like cases. HSE06's isotropic hyperfine couplings were a median of 22% from 9 measured ones. That missed our marks, but beat predicting no change between like cases."], "members": [{"member": "0.2 Å into the amorphous SiO₂ from interface 2, 4H-SiC(1-100) under SiO₂ (at C6, which was bonded to three Si and one O)", "note": "In charge +2 the atoms ended in different forms in HSE06 and r²SCAN, so part of their difference is one of structure.", "HSE06": -0.51, "HISS": -0.96, "r²SCAN": 0.11}, {"member": "1.0 Å into the 4H-SiC from interface 2, 4H-SiC(1-100) under SiO₂ (at C24, which was bonded to four Si)", "note": "In HSE06's charge +2 the defect's rebonding has left Si26 short of a bond, about 5 Å away and 2.2 Å into the 4H-SiC from interface 2, 4H-SiC(1-100) under SiO₂. A carrier on such an atom counts as staying at the defect, but the place given and the model of the images don't follow it there. ", "HSE06": 3.45, "HISS": 3.22, "r²SCAN": 4.21}, {"member": "2.1 Å into the 4H-SiC from interface 2, 4H-SiC(1-100) under SiO₂ (at C31, which was bonded to four Si)", "note": "In HSE06 these atoms have left their sites in the clean stack, by up to 3.1 Å: in charge +4, Si266; in charge +3 and +2, Si266 and O224. The energies and levels of such a charge include that rearrangement.", "HSE06": 2.84, "HISS": 2.59, "r²SCAN": 3.71}, {"member": "5.6 Å into the 4H-SiC from interface 2, 4H-SiC(1-100) under SiO₂ (at C71, which was bonded to four Si)", "HSE06": 4.08, "HISS": 4.01, "r²SCAN": 4.47}], "agreement": {"margin": 0.05, "all methods": {"on_each_member's_sign": {"agree": 3, "disagree": 1}, "on_each_pair's_order": {"agree": 6, "disagree": 0}}, "HISS against HSE06": {"on_each_member's_sign": {"agree": 4, "disagree": 0}, "on_each_pair's_order": {"agree": 6, "disagree": 0}, "mean_difference": -0.25, "mean_absolute_difference_as_percent_of_the_mean_size": 9.2, "mean_absolute_difference_in_changes_between_members_as_percent_of_their_mean_size": 8.1}, "r²SCAN against HSE06": {"on_each_member's_sign": {"agree": 3, "disagree": 1}, "on_each_pair's_order": {"agree": 6, "disagree": 0}, "mean_difference": 0.66, "mean_absolute_difference_as_percent_of_the_mean_size": 24.3, "mean_absolute_difference_in_changes_between_members_as_percent_of_their_mean_size": 11.0}}}, {"quantity": "the formation energy of charge +1, in eV, with atoms exchanged with their elements and the Fermi level at the valence edge of 4H-SiC", "methods_and_checks": ["Plane-wave PAW DFT, with waves that fade out about a cutoff of 510 eV and end at 561, the one k-point (¼, ¼, ¼) and 0.01 eV of Gaussian smearing. The meta-GGA r²SCAN and the screened hybrid HSE06 each relaxed all the atoms, at a fixed lattice. Each cell is a periodic stack of 200 to 350 atoms or so, and a charge's images are corrected for in a model of layered dielectrics. Each charge has the lowest form that a search found near that site with the charge kept at the defect. Where a level lies outside the stack's gap, one of its charges is only metastable, and may lie several eV over a form that gives its carrier to the bands. A layer's band edges are calculated apart, in the same functional on a k-mesh, and lined up by the potential at its inner atoms. They are the bulk material's, and lack a thin layer's confinement, though a monolayer's are those of the lone sheet. A crystal's have r²SCAN's shift from spin–orbit coupling, which nothing else has, and a glass's lie in the tails of its bands. Against 10 measured levels of dangling bonds at Si and SiC under SiO₂, HSE06 was 0.58 eV off on average (28% of the gap). That failed our check, as it did no better between like cases than predicting no change. On Si its +1/0 levels were on average 0.31 eV too low (28%), and its 0/−1 levels 0.13 eV too high (12%). On SiC those of a C adatom over a second-layer C, which may not be the measured centre, were 2.01 eV too high (62%). On the hollow site, which was tried afterwards, its +1/0 level was 0.43 eV too low (13%), and its 0/−1 level 0.92 eV too high (28%). Against 46 measured levels of main-group defects in bulk crystals, placed in the middle of such stacks' channels, HSE06 gave a value for 43, and was 0.13 eV off on average (7% of the gap). That missed our marks, but beat predicting no change between like cases. Against 24 measured levels of transition metals placed likewise, HSE06 was 0.18 eV off on average (13% of the gap). That passed our check. Against 9 measured levels in insulators, which are less surely assigned, HSE06 gave a value for 7, and was 0.54 eV off on average (8% of the insulator's calculated gap), mostly too low. That missed our marks, but beat predicting no change between like cases. Against 36 measured valence offsets at insulators, HSE06 was 0.73 eV off on average (36% of their size), mostly too low. That missed our marks, but beat predicting no change between like cases. HSE06's isotropic hyperfine couplings were a median of 22% from 9 measured ones. That missed our marks, but beat predicting no change between like cases."], "members": [{"member": "0.2 Å into the amorphous SiO₂ from interface 2, 4H-SiC(1-100) under SiO₂ (at C6, which was bonded to three Si and one O)", "note": "In charge +2 the atoms ended in different forms in HSE06 and r²SCAN, so part of their difference is one of structure.", "HSE06": -0.4, "HISS": -0.64, "r²SCAN": -0.14}, {"member": "1.0 Å into the 4H-SiC from interface 2, 4H-SiC(1-100) under SiO₂ (at C24, which was bonded to four Si)", "note": "In HSE06's charge +2 the defect's rebonding has left Si26 short of a bond, about 5 Å away and 2.2 Å into the 4H-SiC from interface 2, 4H-SiC(1-100) under SiO₂. A carrier on such an atom counts as staying at the defect, but the place given and the model of the images don't follow it there. ", "HSE06": 3.43, "HISS": 3.43, "r²SCAN": 3.75}, {"member": "2.1 Å into the 4H-SiC from interface 2, 4H-SiC(1-100) under SiO₂ (at C31, which was bonded to four Si)", "note": "In HSE06 these atoms have left their sites in the clean stack, by up to 3.1 Å: in charge +4, Si266; in charge +3 and +2, Si266 and O224. The energies and levels of such a charge include that rearrangement.", "HSE06": 4.04, "HISS": 4.0, "r²SCAN": 4.39}, {"member": "5.6 Å into the 4H-SiC from interface 2, 4H-SiC(1-100) under SiO₂ (at C71, which was bonded to four Si)", "HSE06": 3.89, "HISS": 3.87, "r²SCAN": 4.22}], "agreement": {"margin": 0.05, "all methods": {"on_each_member's_sign": {"agree": 4, "disagree": 0}, "on_each_pair's_order": {"agree": 6, "disagree": 0}}, "HISS against HSE06": {"on_each_member's_sign": {"agree": 4, "disagree": 0}, "on_each_pair's_order": {"agree": 6, "disagree": 0}, "mean_difference": -0.075, "mean_absolute_difference_as_percent_of_the_mean_size": 2.6, "mean_absolute_difference_in_changes_between_members_as_percent_of_their_mean_size": 5.4}, "r²SCAN against HSE06": {"on_each_member's_sign": {"agree": 4, "disagree": 0}, "on_each_pair's_order": {"agree": 6, "disagree": 0}, "mean_difference": 0.315, "mean_absolute_difference_as_percent_of_the_mean_size": 10.7, "mean_absolute_difference_in_changes_between_members_as_percent_of_their_mean_size": 2.0}}}, {"quantity": "the formation energy of charge 0, in eV, with atoms exchanged with their elements", "methods_and_checks": ["Plane-wave PAW DFT, with waves that fade out about a cutoff of 510 eV and end at 561, the one k-point (¼, ¼, ¼) and 0.01 eV of Gaussian smearing. The meta-GGA r²SCAN and the screened hybrid HSE06 each relaxed all the atoms, at a fixed lattice. Each cell is a periodic stack of 200 to 350 atoms or so, and a charge's images are corrected for in a model of layered dielectrics. Each charge has the lowest form that a search found near that site with the charge kept at the defect. Where a level lies outside the stack's gap, one of its charges is only metastable, and may lie several eV over a form that gives its carrier to the bands. A layer's band edges are calculated apart, in the same functional on a k-mesh, and lined up by the potential at its inner atoms. They are the bulk material's, and lack a thin layer's confinement, though a monolayer's are those of the lone sheet. A crystal's have r²SCAN's shift from spin–orbit coupling, which nothing else has, and a glass's lie in the tails of its bands. Against 10 measured levels of dangling bonds at Si and SiC under SiO₂, HSE06 was 0.58 eV off on average (28% of the gap). That failed our check, as it did no better between like cases than predicting no change. On Si its +1/0 levels were on average 0.31 eV too low (28%), and its 0/−1 levels 0.13 eV too high (12%). On SiC those of a C adatom over a second-layer C, which may not be the measured centre, were 2.01 eV too high (62%). On the hollow site, which was tried afterwards, its +1/0 level was 0.43 eV too low (13%), and its 0/−1 level 0.92 eV too high (28%). Against 46 measured levels of main-group defects in bulk crystals, placed in the middle of such stacks' channels, HSE06 gave a value for 43, and was 0.13 eV off on average (7% of the gap). That missed our marks, but beat predicting no change between like cases. Against 24 measured levels of transition metals placed likewise, HSE06 was 0.18 eV off on average (13% of the gap). That passed our check. Against 9 measured levels in insulators, which are less surely assigned, HSE06 gave a value for 7, and was 0.54 eV off on average (8% of the insulator's calculated gap), mostly too low. That missed our marks, but beat predicting no change between like cases. Against 36 measured valence offsets at insulators, HSE06 was 0.73 eV off on average (36% of their size), mostly too low. That missed our marks, but beat predicting no change between like cases. HSE06's isotropic hyperfine couplings were a median of 22% from 9 measured ones. That missed our marks, but beat predicting no change between like cases."], "members": [{"member": "0.2 Å into the amorphous SiO₂ from interface 2, 4H-SiC(1-100) under SiO₂ (at C6, which was bonded to three Si and one O)", "note": "In charge +2 the atoms ended in different forms in HSE06 and r²SCAN, so part of their difference is one of structure.", "HSE06": 0.19, "HISS": 0.12, "r²SCAN": 0.19}, {"member": "1.0 Å into the 4H-SiC from interface 2, 4H-SiC(1-100) under SiO₂ (at C24, which was bonded to four Si)", "note": "In HSE06's charge +2 the defect's rebonding has left Si26 short of a bond, about 5 Å away and 2.2 Å into the 4H-SiC from interface 2, 4H-SiC(1-100) under SiO₂. A carrier on such an atom counts as staying at the defect, but the place given and the model of the images don't follow it there. ", "HSE06": 3.87, "HISS": 4.05, "r²SCAN": 3.94}, {"member": "2.1 Å into the 4H-SiC from interface 2, 4H-SiC(1-100) under SiO₂ (at C31, which was bonded to four Si)", "note": "In HSE06 these atoms have left their sites in the clean stack, by up to 3.1 Å: in charge +4, Si266; in charge +3 and +2, Si266 and O224. The energies and levels of such a charge include that rearrangement.", "HSE06": 4.39, "HISS": 4.54, "r²SCAN": 4.48}, {"member": "5.6 Å into the 4H-SiC from interface 2, 4H-SiC(1-100) under SiO₂ (at C71, which was bonded to four Si)", "HSE06": 4.23, "HISS": 4.37, "r²SCAN": 4.35}], "agreement": {"margin": 0.05, "all methods": {"on_each_member's_sign": {"agree": 4, "disagree": 0}, "on_each_pair's_order": {"agree": 6, "disagree": 0}}, "HISS against HSE06": {"on_each_member's_sign": {"agree": 4, "disagree": 0}, "on_each_pair's_order": {"agree": 6, "disagree": 0}, "mean_difference": 0.1, "mean_absolute_difference_as_percent_of_the_mean_size": 4.3, "mean_absolute_difference_in_changes_between_members_as_percent_of_their_mean_size": 5.9}, "r²SCAN against HSE06": {"on_each_member's_sign": {"agree": 4, "disagree": 0}, "on_each_pair's_order": {"agree": 6, "disagree": 0}, "mean_difference": 0.07, "mean_absolute_difference_as_percent_of_the_mean_size": 2.2, "mean_absolute_difference_in_changes_between_members_as_percent_of_their_mean_size": 2.9}}}]}